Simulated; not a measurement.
{"formula": "Mg2SiO4", "space_group": "Cmc2_1", "property": "point defect", "of": {"defect": "Si on Mg's site", "site": ["Mg", "4a", 0, 0.3613, 0.169]}, "method": {"name": "HSE06 supercell at one k-point, with the atoms held where r²SCAN left them after a search in PBEsol, and corrected for its size", "program": "VASP 6.6.1, with our DFT code for the band gap and the permittivities, and pydefect 0.10.1 for the correction"}, "notes": ["Charges from +2 to 0 were calculated, in a supercell of 112 atoms whose images lie 10.9 Å apart. There, at one mean-value k-point, away from Γ, VASP relaxed twelve defect structures with PBEsol, and then, with r²SCAN, the best at each charge that the defect held. A relaxation stops, often at its first step in the second functional, once it is predicted to gain under 4 meV more in the first or 8 meV in the second, and that gain is counted. One that runs out of steps may have up to 50 meV left. The size correction (after Kumagai and Oba) uses a static permittivity of 10.6 to 18.4 by axis. Of two sites it is on the one that is lowest at a charge of +2, by 1.08 eV in PBEsol. Its other charges were started only there, and on another site its levels may differ.", "Only the nearest neighbours are listed, so longer bonds may be left out.", "The remaining notes are on the crystal's structure and ground state.", "The gap in r²SCAN is typically 20 to 30% too narrow, by our tests."], "caution": "Some of these results are doubtful; see the notes after them.", "values": {"host_band_gap_eV": 6.74, "stable_charges": [2, 0], "further_charges_may_be_stable": true, "transition_levels": [{"charges": "+2/0", "above_valence_band_eV": 5.26, "below_conduction_band_eV": 1.49}]}, "structure": {"cell": {"a": 2.765, "b": 9.376, "c": 9.366}, "sites": [["Mg", "4a", 0, 0.1091, 0], ["Mg", "4a", 0, 0.3613, 0.169], ["Si", "4a", 0, 0.373, 0.8143], ["O", "4a", 0, 0.0061, 0.253], ["O", "4a", 0, 0.2477, 0.361], ["O", "4a", 0, 0.2946, 0.642], ["O", "4a", 0, 0.4548, 0.9776]], "relaxed_in": "r²SCAN", "starting_structure": "a calculated one from the Materials Project"}, "ground_state": {"method": "r²SCAN", "program": "our DFT code", "energy_above_hull_meV_per_atom": 208, "magnetic_order": "none"}, "notes_on_the_results": {"notes": ["VASP then ran HSE06 on three of the defect's structures and on the perfect cell, with the atoms held. Those are the states that were stable in r²SCAN or might become so, and the hybrid hasn't tested any other charge. The valence-band top is the perfect cell's highest level, moved by r²SCAN's step from its k-point to the true top, and the gap of 6.7 eV is HSE06's by our DFT code.", "As the Fermi level rises through the gap, the defect's charge goes from +2 to 0. (+2/0) lies 5.26 eV above the valence-band top and 1.49 eV below the conduction-band bottom. It takes more than one electron at once (negative U), and there the charge +1 lies 0.62 eV higher. No negative state was found to be stable in the gap.", "Counting from the valence-band top, the study from r²SCAN's energies, in the same gap, has (+2/0) at 5.35 eV.", "At a charge of +2, it has 6 O at 1.80 to 1.92 Å, where Mg had 6 O at 2.00 to 2.09 Å. At a charge of 0, it has 3 O at 1.77 to 1.87 Å, where Mg had 6 O at 2.00 to 2.09 Å (of which 3 O are now 2.56 to 2.58 Å away), and lies 0.4 Å off the site.", "No run was made at a negative charge, since the search stops where PBEsol shows no level of the defect's own for more electrons, so such a state isn't ruled out.", "HSE06 often makes so wide a gap too narrow, by a few tenths of an eV or, in the widest, by over 2 eV, so levels may lie further from one edge or both than is given, and one just inside the true gap may be missed.", "The remaining notes are on the crystal's structure and ground state.", "The crystal lies 208 meV per atom above another structure of this formula, a measured one (COD 9014297) in space group Pnma."], "on_the_method": {"known_error": "This sort of defect wasn't checked systematically, but donors' levels deeper than 0.1 eV were 0.3 eV from measured ones on average, and anion vacancies' 0.5 eV."}}, "run_times": {"this_property": ["Our DFT code, r²SCAN single point (14 atoms, 80 k-points): 11 s on 4 vCPUs (AMD EPYC).", "Our DFT code, HSE06 single point with band energies (14 atoms, 40 k-points, bands at 1 k-point): 22 s on 16 vCPUs (AMD EPYC).", "Our DFT code, r²SCAN single point with band energies (14 atoms, 225 k-points, bands at 4 k-points): 17 s on 4 vCPUs (AMD EPYC).", "Our DFT code, r²SCAN DFPT Γ-point phonons, permittivity and Born charges with their ground state (14 atoms, 80 k-points, further k-points of its own for the field's response): 29 s on 16 vCPUs (AMD EPYC).", "pydefect, finite-size charge corrections, 11 runs: 1 to 3 s each on 4 vCPUs (AMD EPYC), summing to 25 s.", "Its runs, timed or not, include those on the perfect crystal, and the semilocal search for the defect's structures."]}}